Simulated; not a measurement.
{"film": "amorphous La₂Hf₂O₇", "gas": "HCl", "bond": "Hf–O", "reaction": "Hf–O + HCl → Hf–Cl + H–O", "method": "Plane-wave PAW DFT in VASP 6.6.1, at Γ, in fixed periodic cells with one molecule and no spin. The learned potential PET-MAD, with D3(BJ), proposed paths from each bond's roomiest sides, chose the bonds that DFT repeats, and chose the optimiser's steps. r²SCAN+rVV10 converged every minimum and saddle on its own forces at 400 eV, and relaxed down both sides of each saddle. Vibrations, and the energies that an outcome or a doubt quotes, are also at those settings. The other energies are single points at those structures, at 600 eV and with harder PAW datasets for most non-metals, in r²SCAN+rVV10, r²SCAN, rev-vdW-DF2 and PBE0-D3(BJ), of which the last three may prefer other structures. The top and the products were also tried as a triplet and with opposed spins, in r²SCAN+rVV10.", "cells": "The film is modelled by 6 periodic cells, with no surface, which were chosen from 8 for a low energy and a wide gap. First the learned potential PET-MAD-S 1.6 quenched them from the melt at a median of about 80 K/ps, with springs to keep hot anions from pairing. r²SCAN, in an earlier build of our DFT code, then aged each by keeping whichever of over 100 local disturbances lowered it, and r²SCAN+rVV10 relaxed it to zero stress. This record uses 2 of them, with their atoms relaxed again in VASP.", "atoms_in_a_cell": {"Hf": 20, "La": 20, "O": 70}, "check_against_measurements": "These reactions missed our check against the literature, which is thin, and covers only H₂O and H₂ at Si–O, Ge–O, Si–Si and Si–N. With zero-point energies, r²SCAN+rVV10's lowest energies of reaction were 0.5 to 1.6 eV under four measured enthalpies, in silica, a sodium silicate and amorphous silicon, with one sign right. That mean error of 1.1 eV, or 530% of their size, misses both our first mark of 35% and the looser 0.3 eV that replaced it. Looking afterwards, we found each measured value between our lowest and typical ones, so these quickly made cells' most strained bonds are probably weaker than those that such measurements see. Only two of three measured orders were right, as H₂ came out harder to free from silicon than from its nitride. Two barriers met their mark of 25% on average, which says little: H₂'s release from silicon was 36% too high, and SiO₂'s typical barrier for H₂O matched a value that a model only extrapolates from the growth of cracks.", "known_errors": "In 14 such reactions of small molecules, all four functionals put the top too low against CCSD(T), by 0.16 to 0.23 eV on average (12 to 18%). So their agreement doesn't bound the error, and a rate may be 10³ to 10⁴ times too high at 25 °C, though tunnelling would raise the true one. Their energies of reaction were 0.03 to 0.05 eV off (4 to 8%). At 26 bonds in films, none of them a sulphide or selenide, our second DFT code agreed in r²SCAN+rVV10 to about 0.01 eV (1 to 2%). So did a 2×2×2 mesh, but for In₂O₃ and silicon's Si–Si, where it was 0.05 to 0.08 eV higher (3 to 13%). The search can miss the molecule's lowest pose near a bond, which leaves a barrier too low. The rest is by the learned potential. In a cell twice as wide, tops moved by 0.05 eV on average (3%) and products by 0.08 eV (13%), mostly down. The choice of random bonds leaves a typical value unsure by about 0.2 eV (11% of a top, and 27% of an energy of reaction), and a lowest value depends on these cells' few most strained bonds. The search is less sure in a film with a metal. In three of six such cases, twice the effort found a top or products 0.3 to 0.4 eV lower (about half the lowest values' mean size). It moved medians by up to 0.4 eV (45% of their mean size) for H₂O, and by up to 1.9 eV (160%) for HBr in Al₂O₃, so a large molecule's typical values in a dense film mean little.", "definitions": "The molecule H–Y splits across one of the film's bonds M–X, to give M–Y and X–H. Here M is Hf, X is O, and Y is the molecule's Cl. At a metal, Y usually ends among several cations, of which M is only one and needn't be the nearest, so a film's different bonds can give much the same products. Energies over the free gas include the strain of making room in a cell of fixed volume, which a surface would spare, and which can outweigh the bonds' own energies in a dense film or for a large molecule. The molecule reacts alone, inside the film. A second molecule, a surface, a charge or a radical can lower the barrier greatly. Other reactions, as where H goes to an atom that isn't bonded to M, weren't searched, and may be easier or end lower. These products too may lie lower once they have moved further apart. The top is the path's highest saddle, and the barrier counts from the lowest minimum found before it, which is usually the intact molecule near the bond or bound to M. Its way through the film to that minimum isn't included, and may be the slower step. The potential also proposed other forms of the molecule and of the products near the path's two ends, and the ways between those and the path weren't followed. The energy of reaction is that of the products' lowest form found. Where the film relaxed lower once the gas was taken away, energies count from that. Rates are for one bond, by harmonic transition-state theory, with no tunnelling or back reaction. Only the molecule, M, X and X's own H vibrate, none more softly than 60 cm⁻¹. A prefactor goes with the barrier as given, and so holds the zero-point term. The rate at 1 bar is the rate once there times the chance that a molecule is there, in equilibrium with an ideal gas, and free energies have each gas at 1 bar. The film needn't last at these temperatures.", "search": "The cells have 239 such bonds. The potential searched 16 at random, and 16 more whose tops or products were their cell's lowest in a quicker look at the rest. At the random ones it found the molecule falling apart once it was put there at 9, products that didn't last at 4 and the molecule splitting at another bond first at 3. Those counts aren't DFT's.", "summary_eV": {"the lowest top over the free gas": {"note": "Of the 3 bonds studied, the molecule falls apart with no barrier once it's put there at 2 and falls apart from a start with the bond already open at 1. By the potential, the molecule splits at another bond first at 3 of 16 random bonds, so it may have easier ways to react."}, "the barrier at the bond with the lowest top": {"note": "Of the 3 bonds studied, the molecule falls apart with no barrier once it's put there at 2 and falls apart from a start with the bond already open at 1. By the potential, the molecule splits at another bond first at 3 of 16 random bonds, so it may have easier ways to react."}, "the lowest energy of reaction": {"note": "None is given, as at a bond that DFT didn't try or didn't finish the potential puts the products 1.5 eV or more under DFT's lowest."}, "a typical top over the free gas": {"note": "Of the 3 typical bonds studied, the molecule falls apart with no barrier once it's put there at 2 and falls apart from a start with the bond already open at 1."}, "a typical barrier": {"note": "None is given at a metal, where it would mostly measure dragging a bound molecule from another cation to a crowded bond."}, "a typical energy of reaction": {"r²SCAN+rVV10": 0.85, "r²SCAN": 1.22, "rev-vdW-DF2": 1.01, "PBE0-D3(BJ)": 0.61, "note": "It's over 3 bonds. The potential found a path of this reaction's own at only 9 of 16 random bonds. M and X stay bonded at 2 of them. A doubt at one of them: With the gas taken from the path's start, the film relaxes to a form 0.12 eV over its first, so energies over the bare film may be too high by as much. A doubt at one of them: With the gas taken from the path's start, the film relaxes to a form 0.21 eV over its first, so energies over the bare film may be too high by as much. A doubt at one of them: It isn't known whether the film goes back to what it was once the gas is taken away."}}, "methods_agree_on": {"the sign of a typical energy of reaction": true, "the order of their energies of reaction": true}, "bonds": [{"cell": 1, "atoms_M_and_X": [1, 52], "chosen_for": "being typical", "no_result": "r²SCAN+rVV10 gave no result here. The products didn't come to rest."}, {"cell": 1, "atoms_M_and_X": [7, 43], "chosen_for": "being typical", "outcome": "r²SCAN+rVV10's search for the path failed here. The products didn't come to rest. A separate relaxation, from the potential's products, did converge, and only those products are given. M and X stay bonded in the products.", "over_the_free_gas_and_the_bare_film_eV": {"products": {"r²SCAN+rVV10": -0.11, "r²SCAN": 0.29, "rev-vdW-DF2": 0.02, "PBE0-D3(BJ)": -0.23}}, "r²SCAN+rVV10": {"zero-point_energies_to_add_eV": {"products": 0.15}, "bare_film": {"M's_neighbours_Å": "O 1.99, O 2.02, O 2.11, O 2.11, O 2.16, O 2.16", "X's_neighbours_Å": "Hf 2.01, Hf 2.02, La 2.36", "angles_at_X_from_M_degrees": [104, 138], "distances_Å": {"M–X": 2.02}, "Bader_charges": {"M": 2.62, "X": -1.32}, "gap_at_Γ_eV": {"r²SCAN+rVV10": 4.2, "PBE0-D3(BJ)": 5.87}}, "products": {"distances_Å": {"M–X": 2.12, "M–Y": 2.53, "Y–H": 3.13, "X–H": 1.03}, "Bader_charges": {"M": 2.53, "X": -1.38, "Y": -0.75, "H": 0.65}, "Y's_neighbours_Å": "Hf 2.53, Hf 2.77, La 2.86, La 2.91", "other_bonds_changed": {"made": {"Hf–Cl(Y)": 1, "Hf–O": 2, "La–Cl(Y)": 2, "La–O": 1}, "parted": {"Hf(M)–O": 1, "La–O": 3}}, "gap_at_Γ_eV": {"r²SCAN+rVV10": 4.28, "PBE0-D3(BJ)": 6.14}}, "atoms_about_M_in_the_products_Å": "Hf(M) 0.00 0.00 0.00; O 1.87 0.18 -0.48; O 0.29 -0.31 1.90; O -0.18 -1.96 -0.51; O(X) -0.34 2.09 0.10; O -0.46 0.26 -2.06; Cl(Y) -2.50 -0.08 0.32; H(H) -0.58 2.28 1.09; La 2.09 2.61 0.32; O -0.77 2.74 2.54; Hf -1.26 3.58 -1.31; O -2.83 3.55 0.39; Hf -4.22 2.04 -0.15; La -4.14 -1.82 -1.34; La -4.04 -0.76 2.64; O -0.55 4.86 0.21; O -4.14 1.54 2.12; O -5.02 0.37 -0.92; Hf -1.68 4.48 1.85", "rates": {"25 °C": {"free_energy_of_reaction_eV": 0.5}, "400 °C": {"free_energy_of_reaction_eV": 1.13}, "900 °C": {"free_energy_of_reaction_eV": 1.95}}}, "doubts": ["It isn't known whether the film goes back to what it was once the gas is taken away."]}, {"cell": 1, "atoms_M_and_X": [16, 68], "chosen_for": "being typical", "outcome": "Once put beside the bond, the molecule falls apart with no barrier. It was let go from a structure that the potential had relaxed with the molecule held together, which is no minimum, and which r²SCAN+rVV10 at 400 eV puts about 3.1 eV over the free gas. M and X stay bonded in the products.", "over_the_free_gas_and_the_bare_film_eV": {"products": {"r²SCAN+rVV10": 0.77, "r²SCAN": 1.14, "rev-vdW-DF2": 0.9, "PBE0-D3(BJ)": 0.59}}, "r²SCAN+rVV10": {"zero-point_energies_to_add_eV": {"products": 0.17}, "bare_film": {"M's_neighbours_Å": "O 2.03, O 2.05, O 2.07, O 2.10, O 2.13, O 2.14", "X's_neighbours_Å": "Hf 2.11, Hf 2.13, La 2.41, La 2.62", "angles_at_X_from_M_degrees": [90, 106, 149], "distances_Å": {"M–X": 2.13}, "Bader_charges": {"M": 2.6, "X": -1.38}, "gap_at_Γ_eV": {"r²SCAN+rVV10": 4.2, "PBE0-D3(BJ)": 5.87}}, "products": {"distances_Å": {"M–X": 2.3, "M–Y": 2.87, "Y–H": 2.72, "X–H": 1.0}, "Bader_charges": {"M": 2.58, "X": -1.38, "Y": -0.74, "H": 0.61}, "Y's_neighbours_Å": "Hf 2.75, La 2.79, Hf 2.87, La 2.95, La 2.95", "other_bonds_changed": {"made": {"Hf–Cl(Y)": 1, "Hf–O": 2, "La–Cl(Y)": 3, "La–O": 5}, "parted": {"Hf–O": 2, "La–O": 7}}, "gap_at_Γ_eV": {"r²SCAN+rVV10": 4.19, "PBE0-D3(BJ)": 6.08}}, "atoms_about_M_in_the_products_Å": "Hf(M) 0.00 0.00 0.00; O 1.29 0.82 1.25; O -1.35 1.50 0.23; O -0.62 -1.02 1.74; O -0.54 -2.01 -0.59; O -0.40 0.23 -2.18; O(X) 1.96 -0.97 -0.69; H(H) 2.60 -0.29 -0.32; Cl(Y) 1.56 2.00 -1.34; O 1.78 -3.10 1.10; La -0.10 3.78 0.04; La 3.12 -0.72 2.25; O 3.99 0.81 -0.16; Hf 2.94 -3.03 -0.65; La 3.42 0.08 -2.57; Hf 3.37 2.63 0.63; La 0.18 2.71 -3.85; O 4.32 -2.02 0.63; O 3.88 -2.33 -2.33; O 1.51 4.63 -2.55; O 3.81 2.43 -3.25", "rates": {"25 °C": {"free_energy_of_reaction_eV": 1.4}, "400 °C": {"free_energy_of_reaction_eV": 2.02}, "900 °C": {"free_energy_of_reaction_eV": 2.83}}}, "doubts": ["Some of these results are doubtful; see the notes after them."], "notes_on_the_results": {"doubts": ["With the gas taken from the path's start, the film relaxes to a form 0.12 eV over its first, so energies over the bare film may be too high by as much."]}}, {"cell": 1, "atoms_M_and_X": [20, 79], "chosen_for": "being typical", "outcome": "Once put beside the bond, the molecule falls apart with no barrier. It was let go from a structure that the potential had relaxed with the molecule held together, which is no minimum, and which r²SCAN+rVV10 at 400 eV puts about 2.6 eV over the free gas. M and X stay bonded in the products.", "over_the_free_gas_and_the_bare_film_eV": {"products": {"r²SCAN+rVV10": 0.74, "r²SCAN": 1.11, "rev-vdW-DF2": 0.87, "PBE0-D3(BJ)": 0.51}}, "r²SCAN+rVV10": {"zero-point_energies_to_add_eV": {"products": 0.17}, "bare_film": {"M's_neighbours_Å": "O 1.96, O 2.01, O 2.08, O 2.09, O 2.15, O 2.44", "X's_neighbours_Å": "Hf 2.01, La 2.36, La 2.49, La 2.57", "angles_at_X_from_M_degrees": [101, 125, 137], "distances_Å": {"M–X": 2.01}, "Bader_charges": {"M": 2.58, "X": -1.35}, "gap_at_Γ_eV": {"r²SCAN+rVV10": 4.2, "PBE0-D3(BJ)": 5.87}}, "products": {"distances_Å": {"M–X": 2.25, "M–Y": 2.57, "Y–H": 2.19, "X–H": 0.97}, "Bader_charges": {"M": 2.58, "X": -1.34, "Y": -0.71, "H": 0.62}, "Y's_neighbours_Å": "Hf 2.57, Hf 2.75, La 3.00", "other_bonds_changed": {"made": {"Hf–Cl(Y)": 1, "Hf–O": 1, "Hf(M)–O": 1, "La–O": 3, "La–Cl(Y)": 1}, "parted": {"Hf–O": 1, "Hf(M)–O": 1, "La–O(X)": 1, "La–O": 3}}, "gap_at_Γ_eV": {"r²SCAN+rVV10": 4.24, "PBE0-D3(BJ)": 6.11}}, "atoms_about_M_in_the_products_Å": "Hf(M) 0.00 0.00 0.00; O 0.23 1.91 -0.47; O -2.02 0.33 -0.09; O -0.21 -1.98 -0.66; O 1.92 -0.75 0.55; O 0.87 0.03 -2.05; O(X) -0.79 -1.12 1.78; Cl(Y) 0.68 1.13 2.21; H(H) -0.87 -0.41 2.43; La 0.95 -2.78 1.68; Hf 3.23 0.12 2.05; O -1.45 -3.68 1.29; O -1.41 2.50 3.18; O -1.49 -0.57 4.37; La -2.41 -2.45 3.15; O 2.76 1.57 3.60", "rates": {"25 °C": {"free_energy_of_reaction_eV": 1.36}, "400 °C": {"free_energy_of_reaction_eV": 1.96}, "900 °C": {"free_energy_of_reaction_eV": 2.73}}}, "doubts": ["Some of these results are doubtful; see the notes after them."], "notes_on_the_results": {"doubts": ["With the gas taken from the path's start, the film relaxes to a form 0.21 eV over its first, so energies over the bare film may be too high by as much."]}}, {"cell": 2, "atoms_M_and_X": [6, 103], "chosen_for": "a low top and low products", "no_result": "r²SCAN+rVV10 gave no result here. The search hadn't ended after 36 DFT calculations."}, {"cell": 2, "atoms_M_and_X": [7, 41], "chosen_for": "being typical", "outcome": "With the bond already open, the molecule falls apart. It was let go from a structure that the potential had relaxed with the molecule held together, which is no minimum, and which r²SCAN+rVV10 at 400 eV puts about 3.0 eV over the free gas. ", "over_the_free_gas_and_the_bare_film_eV": {"products": {"r²SCAN+rVV10": 1.03, "r²SCAN": 1.4, "rev-vdW-DF2": 1.26, "PBE0-D3(BJ)": 0.75}}, "r²SCAN+rVV10": {"zero-point_energies_to_add_eV": {"products": 0.16}, "bare_film": {"M's_neighbours_Å": "O 2.03, O 2.05, O 2.07, O 2.10, O 2.12, O 2.22", "X's_neighbours_Å": "Hf 2.02, Hf 2.12, La 2.54, La 2.60", "angles_at_X_from_M_degrees": [90, 97, 132], "distances_Å": {"M–X": 2.12}, "Bader_charges": {"M": 2.57, "X": -1.36}, "gap_at_Γ_eV": {"r²SCAN+rVV10": 4.23, "PBE0-D3(BJ)": 6.05}}, "products": {"distances_Å": {"M–X": 3.29, "M–Y": 2.77, "Y–H": 2.07, "X–H": 0.97}, "Bader_charges": {"M": 2.48, "X": -1.34, "Y": -0.74, "H": 0.59}, "Y's_neighbours_Å": "Hf 2.63, Hf 2.77, Hf 3.14, La 3.16, La 3.43", "other_bonds_changed": {"made": {"Hf(M)–O": 1, "Hf–Cl(Y)": 1, "Hf–O": 2, "La–Cl(Y)": 1, "La–O": 1}, "parted": {"Hf(M)–O": 1, "Hf–O": 1, "La–O": 2}}, "gap_at_Γ_eV": {"r²SCAN+rVV10": 3.98, "PBE0-D3(BJ)": 5.88}}, "atoms_about_M_in_the_products_Å": "Hf(M) 0.00 0.00 0.00; O -1.72 -0.73 0.68; O -0.95 0.18 -1.77; O 1.21 1.59 -0.29; O 1.20 -0.83 1.41; O 1.01 -1.36 -1.25; H(H) -1.64 2.13 0.39; Cl(Y) -0.53 1.74 2.09; O(X) -2.46 2.19 -0.13; La -3.44 0.19 -1.32; O -2.61 2.19 -2.89; O -1.03 4.37 0.04; Hf -2.35 3.79 -1.49; Hf -0.98 4.34 2.05; La -3.93 2.20 1.96; O -2.83 1.45 3.77; O -5.01 0.95 0.24; O 0.38 1.53 4.89; O -4.39 3.66 -1.64", "rates": {"25 °C": {"free_energy_of_reaction_eV": 1.64}, "400 °C": {"free_energy_of_reaction_eV": 2.23}, "900 °C": {"free_energy_of_reaction_eV": 3.0}}}, "doubts": ["It isn't known whether the film goes back to what it was once the gas is taken away."]}, {"cell": 2, "atoms_M_and_X": [16, 49], "chosen_for": "a low top", "no_result": "r²SCAN+rVV10 gave no result here. The products didn't come to rest."}, {"cell": 2, "atoms_M_and_X": [17, 86], "chosen_for": "a low top and low products", "no_result": "r²SCAN+rVV10 gave no result here. The products didn't come to rest."}, {"cell": 2, "atoms_M_and_X": [20, 87], "chosen_for": "a low top", "no_result": "r²SCAN+rVV10 gave no result here. The products didn't come to rest."}], "run_times": ["a relaxation of the film alone, in VASP, with no result: 7,528 s on 16 vCPUs (Intel Xeon).", "r²SCAN+rVV10 relaxation of the film alone, in VASP, 2 runs (110 atoms): 914 to 8,326 s each on 16 vCPUs (AMD EPYC).", "a search for the reaction's paths with the learned potential PET-MAD and D3(BJ), 2 runs (112 atoms): 4,904 to 6,428 s each on 8 vCPUs (Intel Xeon).", "r²SCAN+rVV10 search for the saddle and its two sides, in VASP, with the learned potential PET-MAD choosing the steps, 9 runs (112 atoms): 2,301 to 29,167 s each on 16 vCPUs (AMD EPYC, Intel Xeon).", "r²SCAN+rVV10 relaxation of the products, in VASP, with the learned potential PET-MAD choosing the steps, 9 runs (112 atoms): 1,035 to 13,504 s each on 16 vCPUs (AMD EPYC, Intel Xeon).", "single points in r²SCAN+rVV10, then rev-vdW-DF2, then r²SCAN, then PBE0-D3(BJ), in VASP, 7 runs (2 to 112 atoms): 176 to 24,743 s each on 16 vCPUs (AMD EPYC, Intel Xeon).", "r²SCAN+rVV10 vibrations of the reacting atoms, by finite differences, in VASP, 8 runs (110 to 112 atoms): 2,126 to 20,045 s each on 16 vCPUs (AMD EPYC, Intel Xeon).", "single points with other spins, in VASP, with no result as it passed its time limit, 3 runs: 10,804 s each on 16 vCPUs (AMD EPYC).", "r²SCAN+rVV10 single points with no spin, opposed spins and as a triplet, in VASP, 3 runs (112 atoms): 3,993 to 6,111 s each on 32 vCPUs (AMD EPYC, Intel Xeon).", "r²SCAN+rVV10 relaxation of the film once the gas is taken out, in VASP, with the learned potential PET-MAD choosing the steps, 4 runs (110 atoms): 3,237 to 30,817 s each on 16 vCPUs (AMD EPYC, Intel Xeon).", "r²SCAN+rVV10 single points with no spin, opposed spins and as a triplet, in VASP (112 atoms): 9,104 s on 16 vCPUs (Intel Xeon).", "r²SCAN+rVV10 relaxation and vibrations of the free gas, in VASP (2 atoms): 303 s on 16 vCPUs (Intel Xeon)."]}